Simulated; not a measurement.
{"formula": "Na4PrPu3S8", "space_group": "R-3m", "property": "relaxed structure and formation energy", "method": {"name": "r²SCAN", "program": "our DFT code", "known_error": "On compounds of Pa to Cm in our tests, with or without rVV10, it missed over 50 measured formation enthalpies by 0.07 to 0.08 eV per atom and 147 volumes by 2.2% on average."}, "notes": ["A learned potential took the relaxation's first steps, and DFT finished it. No distortion of lower symmetry was looked for, except any that an order of spins or orbitals brings, so the crystal may be unstable against one.", "The values with spin–orbit coupling rest on a further run, with no atom moved and the spins started along c. All the others leave it out.", "The hull is built from a list of measured and predicted phases of these elements, in the same method. Most of those were relaxed by a learned potential and then loosely by DFT, which in a few left the potential's cell as it was.", "The density takes Pu's mass number as 244.", "A label such as Na1 counts that element's sites, in the structure's order.", "Our list of phases has no other structure of this formula, so none was compared.", "Pr is calculated as trivalent, with its 4f electrons held in the core, so their moment and levels are left out. Its PAW file is pslibrary's, regenerated with an added f projector that was set by agreement with VASP.", "Holding 4f in the core leaves false steps in formation energy from one lanthanide to the next. The energy above the hull mostly cancels these steps. A frozen 4f shell overstates the lanthanides' contraction. In our r²SCAN tests against measured cells, insulators' volumes were typically 2% too large with Pr or Nd and 1 to 2% too small with Dy to Tm, against 0.5% too large with Y, La or Lu.", "A partly filled 5f shell has several states in r²SCAN, and a calculation can end in one that is up to 0.1 eV per atom above the lowest, with another gap and another ranking of the magnetic orders.", "The moments on plutonium are the spins alone, without the orbital moment, which opposes the spin and is usually as large or larger. The real moments on plutonium, and their order, may be quite different, or they may vanish. With five 5f electrons plutonium's real moment is about 1 μB at most, and with six it is zero, so a larger spin here doesn't mean a larger real moment.", "Plutonium has no stable isotope, so this crystal is radioactive.", "Whether the band gap is direct is left open, since the calculated cell is nearly 4 copies of a smaller one, whose bands it folds together. r²SCAN puts the filled 5f levels of plutonium too high and the empty ones too low, so the real gap may be much wider than r²SCAN's.", "The formation energy isn't corrected for spin–orbit coupling.", "With spin–orbit coupling a gap in r²SCAN is usually too narrow, so it needn't be nearer the real one than the gap without.", "Its values with spin–orbit coupling are our DFT code's without it, plus the changes that VASP finds in r²SCAN, since our DFT code can't add it with our PAW files that hold 4f electrons in the core.", "r²SCAN can choose the wrong magnetic order, or give one to a crystal that really has none."], "caution": "Some of these results are doubtful; see the notes after them.", "values": {"formation_energy_eV_per_atom": -1.974, "energy_above_hull_meV_per_atom": 0, "band_gap_eV": 0.82, "density_g_per_cm3": 5.26, "volume_Å3_per_atom": 24.12, "magnetic_order_without_4f_moments": "ferromagnetic", "kind_of_order_is_decided_in_this_method": false, "net_moment_without_4f_moments_μB_per_formula_unit": 15.0, "band_gap_with_spin_orbit_eV": 0.67, "dimensions_of_bonding": 3, "is_polar": false, "nearest_neighbours_Å": {"Pu–S": 2.81, "Pr–S": 2.86, "Na–S": 2.92}, "neighbours": {"Na1": "6 S at 2.92 Å [NaS₆ octahedron]", "Na2": "6 S at 2.97 Å [NaS₆ octahedron]", "Pr": "6 S at 2.86 Å [PrS₆ octahedron, angles 86 to 94°]", "Pu": "6 S (4 at 2.81 and 2 at 2.82 Å) [PuS₆ octahedron, angles 86 to 94°]", "S1": "3 Pu at 2.82 Å and 3 Na at 2.97 Å", "S2": "2 Pu at 2.81 Å, 1 Pr at 2.86 Å and 3 Na (1 at 2.92 and 2 at 2.97 Å)"}, "lowest_mixture_of_other_formulas": [{"formula": "NaPuS2", "space_group": "R-3m", "share_of_atoms": 0.75, "formation_energy_eV_per_atom": -1.938, "structure_is_by_analogy": true}, {"formula": "NaPrS2", "space_group": "R-3m", "share_of_atoms": 0.25, "formation_energy_eV_per_atom": -2.061, "structure_is_from": "the Materials Project"}], "energy_above_that_mixture_meV_per_atom": -5}, "structure": {"cell": {"a": 8.21, "c": 19.831}, "sites": [["Na", "3a", 0, 0, 0], ["Na", "9e", 0.5, 0, 0], ["Pr", "3b", 0, 0, 0.5], ["Pu", "9d", 0.5, 0, 0.5], ["S", "6c", 0, 0, 0.2435], ["S", "18h", 0.164, 0.836, 0.0889]], "relaxed_in": "r²SCAN", "before_relaxation": {"source": "a calculated one from the Alexandria database", "space_group": "R-3m", "cell": {"a": 8.152, "c": 19.9}, "sites": [["Na", "3a", 0, 0, 0], ["Na", "9e", 0.5, 0, 0], ["Pr", "3b", 0, 0, 0.5], ["Pu", "9d", 0.5, 0, 0.5], ["S", "6c", 0, 0, 0.2408], ["S", "18h", 0.1629, 0.8371, 0.0899]]}}, "notes_on_the_results": {"notes": ["Through its 6 S, Na1 shares edges with 6 Na and 6 Pu, and corners with 6 Pr. Through its 6 S, Na2 shares edges with 6 Na, 2 Pr and 4 Pu, and corners with 6 Pu. Through its 6 S, Pr shares edges with 6 Na and 6 Pu, and corners with 6 Na. Through its 6 S, Pu shares edges with 6 Na, 2 Pr and 4 Pu, and corners with 6 Na.", "The formation energy is relative to bcc Na, double hcp Pr, distorted δ-Pu (not its usual form, antiferromagnetic in r²SCAN, unlike the real metal) and orthorhombic S₈.", "The magnetic order is undecided, since the lowest states are too close to rank with confidence.", "In VASP's r²SCAN, the gap with spin–orbit coupling is 0.64 eV, against 0.78 eV without it. Its band edges weren't searched for again with spin–orbit coupling, so its gap with that may be too wide."]}, "run_times": {"relaxation_and_ground_state": ["The learned potential PET-OMat, first guess at the structure, which DFT may not use (16 atoms): 7 s on 4 vCPUs (Intel Xeon).", "Our DFT code, r²SCAN single point, 5 runs (16 atoms, spin-polarised): from 47 s to 4.4 min (both of those: 3×3×3 k-mesh, light settings) on 4 vCPUs (Intel Xeon), summing to 8.7 min.", "Our DFT code, r²SCAN single point, 8 runs (spin-polarised): from 16 s (32 atoms, 25 k-points, light settings) to 96 s (32 atoms, 32 k-points, light settings) on 16 vCPUs, summing to 7.5 min.", "Our DFT code, r²SCAN relaxation (16 atoms, 4×4×4 k-mesh, spin-polarised, 6 steps): 1.8 min on 16 vCPUs (Intel Xeon).", "Our DFT code, r²SCAN single point with band energies, 2 runs (16 atoms, 128 k-points, spin-polarised): 21 s (bands at 30 k-points) and 26 s (bands at 62 k-points) on 16 vCPUs (AMD EPYC)."]}}